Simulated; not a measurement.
{"formula": "BaSrCr2O8", "space_group": "R-3", "property": "band gap", "method": {"name": "HSE06, without phonons or spin–orbit coupling, but for the values that name the coupling", "program": "dft", "known_error": "We have no test on chromates, and in our tests on 35 oxides of other early transition metals with wide gaps, HSE06 lay 1.0 eV above the measured edge of absorption on average."}, "notes": ["The chromate ion also absorbs light below this gap, by an excitation within the ion, so the gap is no edge of absorption.", "Coordinates of k are in the reciprocal axes of the conventional cell."], "structure": {"cell": {"a": 5.318, "c": 22.486}, "sites": [["Ba", "3a", 0, 0, 0], ["Sr", "3b", 0, 0, 0.5], ["Cr", "6c", 0, 0, 0.2553], ["O", "6c", 0, 0, 0.3279], ["O", "18f", 0.021, 0.3977, 0.4342]], "relaxed_in": "r²SCAN", "starting_structure": "a calculated one from the Alexandria database"}, "values": {"band_gap_eV": 4.59, "gap_type": "indirect, but nearly direct", "valence_top_at": "zone-boundary point k = (0, 0.5, 1)", "conduction_bottom_at": "Γ", "least_direct_gap_eV": 4.61, "least_direct_gap_at": "zone-boundary point k = (0, 0.5, 1)", "band_gap_with_spin_orbit_eV": 4.58}, "ground_state": {"method": "r²SCAN", "program": "dft", "energy_above_hull_meV_per_atom": 47, "band_gap_eV": 3.41, "magnetic_order": "none"}, "notes_on_the_results": {"notes": ["The gap with spin–orbit coupling is HSE06's, less the 0.01 eV that the coupling takes from the gap in r²SCAN on this structure."]}, "run_times": {"this_property": ["HSE06 single point (12 atoms, 32 k-points): 8 s on 16 vCPUs (AMD EPYC).", "r²SCAN+SOC single point with band energies (12 atoms, 49 k-points, with a search for the band edges over many further k-points): 9 s on 16 vCPUs (AMD EPYC).", "Together these used 4.5 vCPU-minutes.", "Of these, the runs added for a study of the band edges with spin–orbit coupling (methods run: r²SCAN+SOC) used 2.4 vCPU-minutes.", "A calculation may also rest on runs that weren't added for it."]}}